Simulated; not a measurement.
{"material": "amorphous SiO₂/largely crystalline HfO₂ with an oxide layer of 75% Ba and 25% Cs", "family": "dipole layers between amorphous silica and largely crystalline hafnia", "design": {"dopant": "Ba", "codopant": "Cs", "share": 25}, "added_cations_1e14_per_cm2": {"Ba": 5.44, "Cs": 1.81}, "method": "Learned potentials made this structure. NEP89 quenched the two films, and PET-MAD relaxed them, and then, with every mass set to 25 u, melted the middle of the stack at 5000 K, held it at 3200 K for 4.5 ps, cooled it to 1400 K in 9 ps and then to 100 K, and relaxed it. r²SCAN at 500 eV (PAW, Γ point, dipole correction) then relaxed it for up to 12 steps, towards 0.12 eV/Å. Atoms tagged 0 stayed where the potentials put them, and those tagged 2 moved as one body. The undoped stacks' and crystalline oxides' values were calculated beforehand in the DFT code, with the same PAW files. A threshold shift is the vacuum step of a blank, which is the same stack with a layer of HfO₂, less this stack's.", "check_against_measurements": "This method missed its check: for six elements, differences between mean shifts were 0.32 V off, where 0.25 was allowed and predicting no change gives 0.44. That supports a large change's direction, and not its size. The other quantities are unchecked. No measured shift was compared for Ba. No measured shift was compared for Cs.", "limits": "There is no silicon channel, gate metal or fixed charge, and the layer was put at the interface by hand. The potentials have no explicit long-range electrostatics. PET-MAD's energies favour large dipoles more than r²SCAN's do, so it probably exaggerates differences between layers. The slab's free faces can set its gap. The melt's height is fixed by an assumed volume for each oxide, which the added thickness mostly repeats.", "note": "This is one small glass. Its step scatters from glass to glass by 0.6 to 1.2 V, depending on the layer, so only the mean of many is a prediction. A state's shares are as the DFT code divides it among the atoms, and another division would give other shares.", "zero_of_the_shifts": "The blank only adds HfO₂ to HfO₂, which should shift nothing, yet its vacuum step lies 0.26 ± 0.05 V from that of the stack with no layer, for an unknown cause. So the zero of these shifts is unsure by about that much, and those from the blank were mostly more negative than the measured ones.", "threshold_shift_of_all_cells_V": {"mean": -1.542, "standard_error": 0.089, "cells": 127, "mean_from_the_stack_with_no_layer": -1.273}, "r2SCAN": {"vacuum_step_hafnia_less_silica_eV": 0.879, "slab_gap_eV": 2.928, "highest_filled_state_shares": {"O": 0.95, "Si": 0.0, "Hf": 0.05, "Ba": 0.0, "Cs": 0.0}, "lowest_empty_state_shares": {"O": 0.47, "Si": 0.05, "Hf": 0.01, "Ba": 0.36, "Cs": 0.09}, "threshold_shift_V": -2.024, "largest_force_left_eV_per_angstrom": 0.612, "dopants": {"Ba": {"effective_coordination_number": 5.06, "oxygen_bond_angstrom": 2.681, "share_of_its_oxygens_on_Si": 0.54, "share_of_its_oxygens_on_Hf": 0.54}, "Cs": {"effective_coordination_number": 3.11, "oxygen_bond_angstrom": 2.923, "share_of_its_oxygens_on_Si": 0.0, "share_of_its_oxygens_on_Hf": 1.0}}, "Si_O_Si_bridges": 44, "oxygens_on_one_Si": 8, "O_O_bonds": 0}, "structure_from_the_learned_potentials": {"cell_angstrom": [10.5, 10.5, 30.0], "elements": "O O O O O O O O O Si O O Si Si O Si Si Si O O O O O O O Si O O O O O Si O O O O O O O O O O Si Si Si O Si O O O Si O O O Si Si O O Si Si Si O Si O Si Si O O Si O Si Si O Hf O O Hf Hf Hf O O Hf Hf O O O O Hf O O O O Hf Hf Hf Hf Hf O O O O Hf Hf O O O Hf O Hf O O O Hf Hf O O Hf O O Hf O Hf O O O Hf Hf O O O O O O Hf O O O O O O O O O O Ba Ba O O O O Ba Ba O O O Ba Cs Cs Ba", "tags": "011011101101010001010010001001110010000111001101111111010001000001001111211122121221111211221111112221122222122211212222221212211111221222121111111111111111111", "positions_angstrom": [[2.528, 2.356, 7.83], [1.206, 7.729, 12.872], [2.556, 8.398, 10.827], [9.384, 2.866, 5.557], [5.485, 0.595, 13.279], [9.568, 2.751, 11.632], [0.967, 1.093, 12.594], [5.701, 1.542, 8.215], [5.23, 1.795, 10.859], [10.461, 6.963, 13.681], [9.777, 0.232, 5.826], [1.609, 5.941, 10.926], [1.121, 2.605, 8.604], [6.754, 10.215, 13.942], [4.651, 5.591, 5.287], [5.046, 5.304, 8.441], [5.757, 1.38, 6.602], [10.348, 9.668, 9.635], [10.267, 6.33, 7.642], [7.135, 2.439, 12.591], [6.161, 8.542, 7.944], [0.676, 4.146, 8.447], [4.444, 3.036, 13.017], [8.3, 8.687, 6.275], [2.06, 7.514, 8.428], [2.782, 2.344, 6.211], [1.417, 10.021, 9.17], [6.246, 7.569, 5.502], [6.214, 5.723, 7.409], [5.714, 8.85, 10.617], [0.013, 8.237, 10.424], [8.602, 5.964, 11.234], [2.756, 3.814, 5.523], [6.211, 10.37, 6.128], [7.49, 2.636, 9.957], [10.495, 1.789, 7.762], [9.468, 9.701, 8.281], [2.093, 6.323, 6.118], [4.251, 1.66, 5.989], [3.949, 9.269, 8.844], [1.213, 2.156, 10.172], [5.371, 7.114, 12.615], [6.706, 8.83, 6.448], [8.045, 3.649, 6.143], [2.476, 8.803, 9.243], [7.731, 4.675, 11.741], [3.29, 5.213, 6.106], [7.954, 0.565, 14.55], [9.841, 0.34, 10.613], [4.834, 6.669, 9.356], [5.562, 2.063, 12.516], [5.353, 4.02, 9.406], [7.172, 9.144, 12.767], [7.583, 7.183, 11.024], [1.117, 7.121, 7.156], [8.025, 3.121, 11.416], [1.428, 1.684, 5.562], [7.371, 4.934, 5.315], [9.78, 4.975, 8.408], [0.15, 1.576, 11.324], [6.162, 5.963, 5.804], [6.855, 2.518, 6.167], [9.676, 9.382, 6.71], [8.59, 4.231, 7.583], [10.389, 1.69, 6.13], [5.225, 8.291, 9.193], [3.717, 4.89, 7.636], [0.492, 8.458, 6.465], [6.43, 8.006, 11.856], [9.235, 5.417, 9.853], [5.93, 2.466, 9.527], [1.235, 7.421, 11.261], [3.483, 9.068, 24.713], [1.962, 1.024, 20.46], [7.81, 6.358, 15.788], [1.753, 9.5, 19.934], [1.734, 2.667, 24.283], [1.734, 7.916, 24.28], [8.076, 8.19, 15.509], [6.986, 6.627, 24.649], [3.572, 4.938, 21.058], [3.483, 5.252, 23.182], [5.234, 7.915, 24.281], [9.02, 9.075, 16.936], [6.655, 7.764, 20.309], [8.358, 5.688, 18.787], [6.924, 5.248, 21.048], [10.488, 0.002, 23.182], [10.321, 5.473, 21.034], [1.854, 6.553, 19.283], [10.482, 3.818, 24.706], [5.233, 9.382, 22.893], [1.533, 4.817, 20.257], [5.148, 6.346, 20.194], [5.278, 9.459, 20.507], [0.042, 2.589, 18.361], [2.9, 8.168, 18.892], [7.043, 10.468, 21.041], [10.485, 6.628, 24.649], [3.485, 1.378, 24.655], [1.735, 4.132, 22.891], [8.545, 1.299, 20.582], [4.924, 3.149, 20.799], [8.736, 9.386, 22.889], [1.736, 1.405, 22.701], [8.737, 6.657, 22.695], [8.734, 2.665, 24.276], [10.485, 9.07, 24.707], [7.297, 3.995, 18.922], [6.981, 3.816, 24.702], [5.231, 1.403, 22.695], [6.985, 1.376, 24.646], [8.525, 6.7, 20.501], [0.041, 9.622, 18.848], [5.234, 6.654, 22.697], [7.066, 3.158, 17.181], [5.232, 2.666, 24.276], [8.733, 4.135, 22.888], [8.74, 1.406, 22.693], [10.484, 5.251, 23.181], [1.737, 6.654, 22.697], [6.984, 10.5, 23.18], [6.656, 2.362, 20.164], [3.484, 3.819, 24.708], [4.709, 9.692, 18.671], [6.983, 5.252, 23.181], [3.484, 0.001, 23.186], [9.61, 8.097, 19.662], [5.31, 4.402, 19.242], [1.221, 0.992, 18.442], [3.97, 7.928, 20.698], [3.537, 2.273, 19.866], [1.737, 9.38, 22.889], [8.735, 7.918, 24.277], [8.987, 3.055, 19.59], [3.484, 6.627, 24.652], [10.484, 1.377, 24.652], [5.232, 4.133, 22.886], [4.457, 6.851, 18.397], [6.985, 9.068, 24.706], [1.372, 8.687, 17.513], [10.097, 2.511, 16.43], [1.105, 4.27, 18.298], [1.0, 2.83, 20.383], [3.839, 5.267, 11.777], [8.445, 3.942, 15.139], [9.61, 8.23, 14.25], [9.028, 0.602, 18.751], [0.347, 5.881, 14.754], [3.694, 0.105, 21.177], [6.844, 0.508, 17.425], [10.486, 0.303, 15.243], [6.28, 9.253, 15.189], [9.645, 6.288, 12.401], [10.363, 0.33, 20.977], [3.16, 0.255, 11.77], [3.665, 3.268, 17.089], [4.276, 7.192, 15.556], [0.003, 6.43, 17.349]]}, "structure_after_r2SCAN": {"cell_angstrom": [10.5, 10.5, 30.0], "elements": "O O O O O O O O O Si O O Si Si O Si Si Si O O O O O O O Si O O O O O Si O O O O O O O O O O Si Si Si O Si O O O Si O O O Si Si O O Si Si Si O Si O Si Si O O Si O Si Si O Hf O O Hf Hf Hf O O Hf Hf O O O O Hf O O O O Hf Hf Hf Hf Hf O O O O Hf Hf O O O Hf O Hf O O O Hf Hf O O Hf O O Hf O Hf O O O Hf Hf O O O O O O Hf O O O O O O O O O O Ba Ba O O O O Ba Ba O O O Ba Cs Cs Ba", "tags": "011011101101010001010010001001110010000111001101111111010001000001001111211122121221111211221111112221122222122211212222221212211111221222121111111111111111111", "positions_angstrom": [[2.528, 2.356, 7.83], [0.936, 7.814, 12.854], [2.423, 8.386, 10.867], [9.384, 2.866, 5.557], [5.124, 0.444, 13.03], [9.61, 2.507, 11.733], [1.186, 0.879, 12.549], [5.701, 1.542, 8.215], [5.083, 1.882, 10.781], [10.305, 6.882, 13.724], [9.777, 0.232, 5.826], [1.502, 5.927, 10.979], [1.121, 2.605, 8.604], [6.21, 10.059, 13.92], [4.651, 5.591, 5.287], [5.046, 5.304, 8.441], [5.757, 1.38, 6.602], [10.364, 9.637, 9.614], [10.267, 6.33, 7.642], [7.088, 2.016, 12.452], [6.161, 8.542, 7.944], [0.676, 4.146, 8.447], [4.695, 3.111, 13.137], [8.3, 8.687, 6.275], [2.06, 7.514, 8.428], [2.782, 2.344, 6.211], [1.39, 9.983, 9.088], [6.246, 7.569, 5.502], [6.214, 5.723, 7.409], [5.797, 8.742, 10.612], [-0.084, 8.17, 10.344], [8.537, 5.727, 11.311], [2.756, 3.814, 5.523], [6.211, 10.37, 6.128], [7.504, 2.519, 9.927], [10.495, 1.789, 7.762], [9.468, 9.701, 8.281], [2.093, 6.323, 6.118], [4.251, 1.66, 5.989], [3.951, 9.216, 8.89], [1.189, 2.177, 10.156], [5.039, 7.057, 12.544], [6.706, 8.83, 6.448], [8.045, 3.649, 6.143], [2.466, 8.81, 9.287], [7.789, 4.371, 11.825], [3.29, 5.213, 6.106], [7.279, 0.396, 14.72], [9.903, 0.262, 10.641], [4.816, 6.653, 9.344], [5.438, 1.948, 12.39], [5.409, 4.029, 9.371], [6.929, 8.901, 12.939], [7.411, 6.879, 11.24], [1.117, 7.121, 7.156], [8.071, 2.822, 11.439], [1.428, 1.684, 5.562], [7.371, 4.934, 5.315], [9.78, 4.975, 8.408], [0.309, 1.439, 11.355], [6.162, 5.963, 5.804], [6.855, 2.518, 6.167], [9.676, 9.382, 6.71], [8.59, 4.231, 7.583], [10.389, 1.69, 6.13], [5.23, 8.267, 9.2], [3.717, 4.89, 7.636], [0.492, 8.458, 6.465], [6.25, 7.818, 11.883], [9.155, 5.369, 9.849], [5.929, 2.457, 9.524], [1.084, 7.402, 11.251], [2.286, 8.708, 24.631], [0.804, 0.689, 20.419], [7.149, 6.03, 15.352], [0.612, 9.171, 19.882], [0.537, 2.308, 24.2], [0.538, 7.557, 24.198], [7.343, 7.871, 15.086], [5.789, 6.267, 24.567], [2.413, 4.608, 20.972], [2.286, 4.893, 23.1], [4.037, 7.556, 24.199], [7.924, 8.625, 16.738], [5.474, 7.388, 20.235], [7.151, 5.288, 18.652], [5.728, 4.85, 20.951], [9.291, -0.357, 23.1], [9.112, 5.12, 20.931], [0.661, 6.288, 19.215], [9.285, 3.458, 24.624], [4.036, 9.023, 22.811], [0.388, 4.577, 20.219], [3.974, 5.989, 20.12], [4.09, 9.094, 20.466], [-1.047, 2.348, 18.388], [1.767, 7.857, 18.779], [5.854, 10.094, 20.951], [9.288, 6.269, 24.567], [2.288, 1.018, 24.573], [0.538, 3.772, 22.809], [7.338, 0.921, 20.507], [3.774, 2.811, 20.761], [7.54, 9.027, 22.807], [0.539, 1.045, 22.619], [7.54, 6.298, 22.613], [7.537, 2.306, 24.193], [9.288, 8.71, 24.624], [6.111, 3.591, 18.845], [5.784, 3.456, 24.62], [4.034, 1.044, 22.613], [5.788, 1.017, 24.564], [7.343, 6.28, 20.401], [-1.135, 9.244, 18.906], [4.037, 6.295, 22.615], [5.827, 2.769, 17.095], [4.036, 2.306, 24.194], [7.537, 3.775, 22.806], [7.543, 1.047, 22.611], [9.287, 4.892, 23.098], [0.54, 6.294, 22.615], [5.788, 10.14, 23.098], [5.484, 2.002, 20.118], [2.287, 3.459, 24.626], [3.554, 9.349, 18.605], [5.786, 4.892, 23.098], [2.287, -0.359, 23.104], [8.414, 7.688, 19.564], [4.133, 4.028, 19.143], [0.048, 0.68, 18.362], [2.785, 7.566, 20.6], [2.386, 1.925, 19.844], [0.54, 9.021, 22.807], [7.539, 7.559, 24.195], [7.811, 2.665, 19.511], [2.287, 6.267, 24.57], [9.288, 1.017, 24.57], [4.035, 3.773, 22.804], [3.293, 6.514, 18.305], [5.788, 8.708, 24.624], [0.207, 8.456, 17.45], [9.096, 2.32, 16.433], [0.016, 4.014, 18.268], [-0.113, 2.542, 20.307], [3.705, 5.047, 11.712], [7.266, 3.307, 15.116], [9.206, 7.952, 14.301], [7.833, 0.16, 18.682], [0.46, 5.959, 14.804], [2.514, -0.253, 21.094], [5.727, -0.104, 17.384], [9.714, -0.04, 15.704], [5.429, 9.05, 14.948], [9.633, 6.104, 12.413], [9.189, -0.017, 20.874], [2.878, -0.915, 13.157], [2.445, 2.708, 17.133], [4.097, 5.844, 15.838], [-1.019, 6.105, 17.155]]}, "run_times": ["melt and quench of 2 cells with the learned potential PET-MAD, 64 runs (159 atoms): 1,975 to 6,452 s each on 4 vCPUs (AMD EPYC, Intel Xeon).", "r²SCAN relaxation, 127 runs (159 atoms): 155 to 1,009 s each on 16 vCPUs (AMD EPYC, Intel Xeon).", "HSE06 single point, 4 runs (159 atoms): 439 to 896 s each on 16 vCPUs (AMD EPYC, Intel Xeon).", "r²SCAN relaxation (159 atoms): 468 s on 16 vCPUs (AMD EPYC)."]}